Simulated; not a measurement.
{"step": "a step that breaks F222–H223 and forms In6–H223 and Hf144–F222, which the search gave in place of In• + HF → In–F + H", "site": "a dangling bond on In, backed by two P and one O", "place": "0.9 Å into the InP from interface 2, the lower cation-terminated (001) face of InP under HfO₂", "stack": "HfO₂ on In-terminated InP(001)", "model": "The clean cell has 221 atoms and is 11.8 × 11.8 Å in the plane. It repeats 16 Å of InP and 12 Å of amorphous HfO₂, with no vacuum. The cell is a periodic stack of 16 Å of InP(001), at its own r²SCAN lattice in the plane, and 12 Å of amorphous HfO₂, of about 9.7 g/cm³. The channel's two faces have 36 In–O and 2 In–H bonds. Two of the crystal's own bonds beside them have opened. The film has just enough oxygen to close every shell. The learned potentials NEP89 and PET-MAD melted the film and cooled it over about 160 ps, with restraints that kept the faces' chosen bonds, the layers and a small dipole, and kept it from crystallising. It was chosen from several such quenches for a clean gap and a weak field in the channel, in r²SCAN. r²SCAN made and undid 24 defects in it, to let it settle, and relaxed its atoms and its period. A real interface has many local structures, and this is only one model.", "method": "Plane-wave PAW DFT in our DFT code, with waves that fade out about a cutoff of 510 eV and end at 561, the one k-point (¼, ¼, ¼) and 0.01 eV of Gaussian smearing. A model of springs sketched routes for this step, with its possible partners and the sides from which they meet. A learned potential followed those, and proposed 2 routes. The meta-GGA r²SCAN took a single point at each one's top, and relaxed the ends of each, with all atoms free in a fixed lattice. It ran a climbing-image nudged elastic band of five inner images on 1 of them. The screened hybrid HSE06 then relaxed that route's ends and band again. The values in the double range-separated hybrid HISS and the long-range corrected hybrid LC-ωPBE are single points on HSE06's structures. The values in r²SCAN+rVV10 and the GGA RPBE are single points on r²SCAN's structures. The periodic images of each stage's fitted dipole are removed by this study's own model of layered dielectrics. Every functional's start, top and end were solved with a search for lower electronic states. This is one step at one site of one model, and another mechanism can be lower. The energies have no vibrations, tunnelling or temperature.", "known_errors": "Against 10 measured activation energies of H₂'s reaction with dangling bonds and of the H's loss, with zero-point terms, HSE06 was 0.35 eV off on average (16% of their size). That missed our marks, but beat predicting no change between like cases. The others' mean misses were: HISS 0.36 eV (17%), r²SCAN 0.39 eV (18%). At the Si and Ge of a channel, its barriers counted from H₂ in the gas were on average 0.33 eV too low (21%), and its energies to free an H atom 0.48 eV too high (18%). Some of the measured barriers count from H₂ dissolved in the oxide, which could move that first error by 0.1 eV (6%) either way. Those are all in Si, SiGe, SiC or SiO₂, and no other material's, passivant's or step's energy was checked. In 162 cases drawn at random, a wider search from another seed found a top over 0.1 eV lower in r²SCAN for 11, by up to 1.05 eV (65% of its barrier). In 124 cases, VASP's r²SCAN barrier on the same structures differed by 0.01 eV on average (0.9%). A site alone was relaxed once from the clean stack's structure, with no search for lower forms. ", "notes": ["The path was begun for the named step, so a more direct one between these ends can be much lower.", "In HSE06 and r²SCAN the H that is given off ends bonded to In6, and not as a free atom.", "In r²SCAN the program warned that an end may lie above its minimum, which would make the barrier from it too low.", "In HSE06, HISS, r²SCAN, r²SCAN+rVV10 and RPBE the start has an electron in the stack's own bands, or on atoms further from the site. Its energy then may depend on this thin cell, so no barrier or reaction energy uses it.", "In LC-ωPBE the start has spin or a change of bonds elsewhere in the stack. Its energy then depends on this thin cell, so no barrier or reaction energy uses it."], "conventions": "The reaction energy is the end's less the start's. Each is this route's own local minimum, with the reactants or the products side by side, and their lowest form can lie well under it. Atoms keep their numbers in the clean stack, but for added ones and the site's own H, which follow those, and z runs across the layers. Each near atom is given in one periodic image, so a bond may cross the cell's edge. An IAO charge is an atom's charge in our DFT code's intrinsic atomic orbitals.", "bonds_in_HSE06": {"broken": ["F222–H223"], "formed": ["In6–H223", "Hf144–F222"]}, "reverse_barrier_eV": {"HSE06": 0.1, "HISS": 0.15, "r²SCAN": 0.1, "r²SCAN+rVV10": 0.09, "RPBE": 0.07}, "paths": {"HSE06": {"distance_along_it_angstrom": [0.0, 0.55, 1.26, 1.83, 2.68, 3.21, 3.83], "uncorrected_energy_eV": [0.0, 0.07, 0.02, 0.05, 0.75, 0.69, 0.65], "lengths_angstrom": {"In6–F222": [3.73, 3.74, 3.42, 3.31, 3.38, 3.46, 3.28], "In6–H223": [3.05, 2.92, 2.52, 2.38, 1.84, 1.76, 1.8], "Hf144–F222": [2.92, 2.9, 2.94, 2.61, 2.12, 2.06, 2.06], "F222–H223": [0.94, 0.94, 0.95, 0.96, 1.67, 2.14, 2.55]}}, "r²SCAN": {"distance_along_it_angstrom": [0.0, 0.56, 1.08, 1.68, 2.34, 2.96, 3.56], "uncorrected_energy_eV": [0.0, 0.05, -0.03, 0.03, 0.54, 0.48, 0.44], "lengths_angstrom": {"In6–F222": [3.72, 3.53, 3.35, 3.23, 3.39, 3.43, 3.24], "In6–H223": [3.02, 2.66, 2.43, 2.27, 1.84, 1.79, 1.81], "Hf144–F222": [2.82, 2.8, 2.72, 2.47, 2.12, 2.07, 2.07], "F222–H223": [0.95, 0.95, 0.97, 0.99, 1.69, 2.19, 2.62]}}}, "hydrogen's_vibrations_in_r²SCAN": {"moving_atoms_with_all_others_held": ["H223"], "harmonic_modes_per_cm": {"start": [488, 534, 3241], "top": ["39i", 537, 1100], "end": [334, 474, 1310]}, "zero_point_energy_to_add_eV": {"barrier": {"H": -0.163, "D": -0.115}, "reverse_barrier": {"H": -0.03, "D": -0.021}, "reaction_energy": {"H": -0.133, "D": -0.094}}}, "electrons_in_HSE06": {"gap of InP, eV": 1.32, "start": {"iao_charges": {"F222": -0.46, "H223": 0.44, "In6": 0.74}, "hirshfeld_spins": {"In8": 0.22, "O104": 0.08, "P13": 0.07, "P16": 0.07}}, "top": {"iao_charges": {"F222": -0.55, "H223": 0.07, "In6": 0.62}, "hirshfeld_spins": {"P15": 0.33, "H223": 0.23, "In6": 0.14, "F222": 0.07}, "localised orbitals over the valence edge of InP": [{"eV": 1.2, "spin": "down", "filling": 0.0, "largest_shares": {"P15": 0.27, "H223": 0.25, "In6": 0.09, "In21": 0.06}}]}, "end": {"iao_charges": {"F222": -0.57, "H223": -0.07, "In6": 0.72}, "hirshfeld_spins": {"P15": 0.42, "H223": 0.2, "In6": 0.1}, "localised orbitals over the valence edge of InP": [{"eV": 0.9, "spin": "down", "filling": 0.0, "largest_shares": {"P15": 0.35, "H223": 0.22, "In21": 0.07, "In6": 0.06}}]}}, "ends_in_HSE06": {"start": [{"atom": "F222", "bonds_angstrom": {"H223": 0.942}}, {"atom": "H223", "bonds_angstrom": {"F222": 0.942}}, {"atom": "In6", "bonds_angstrom": {"O103": 2.101, "O171": 2.15, "P14": 2.454, "P15": 2.576}, "bond_angles_degrees": [77.5, 89.3, 105.1, 118.4, 120.4, 142.7]}], "end": [{"atom": "F222", "bonds_angstrom": {"Hf144": 2.063}}, {"atom": "H223", "bonds_angstrom": {"In6": 1.798}}, {"atom": "In6", "bonds_angstrom": {"H223": 1.798, "O103": 2.108, "O171": 2.166, "P14": 2.478}, "bond_angles_degrees": [77.0, 87.1, 106.9, 111.8, 114.3, 133.9]}]}, "near_atoms_in_HSE06_angstrom": {"start": {"H223": [-0.49, -0.98, 0.06], "F222": [-0.25, -1.45, -0.72], "In6": [0.08, 1.92, 0.82], "P15": [-1.42, 0.05, 1.77], "O107": [2.67, -0.21, -0.91], "O164": [0.11, 0.74, -2.58], "O171": [1.42, 2.38, -0.79], "O103": [-1.16, 2.98, -0.51], "Hf144": [-1.56, -0.46, -3.13], "In7": [-3.3, -1.23, 0.4], "Hf218": [-0.14, 2.65, -2.25], "In3": [3.1, -1.79, 0.39], "Hf142": [2.03, -0.53, -2.93], "In24": [0.02, -1.52, 3.28], "O111": [-3.02, -0.87, -1.66], "O157": [0.22, -1.48, -3.52], "P16": [1.42, -3.07, 1.77], "O120": [-2.57, 1.44, -2.79], "P14": [1.57, 3.12, 2.36], "O165": [1.99, -2.77, -2.4], "O202": [-1.82, -2.83, -2.98], "O112": [-0.44, -4.52, -1.41], "Hf189": [0.24, -3.59, -3.29]}, "top, those over 0.1 Å from the start": {"H223": [0.0, 0.0, 0.0], "F222": [-0.76, -1.01, -1.1], "In6": [0.16, 1.69, 0.72], "P15": [-1.56, -0.03, 1.92], "O164": [0.19, 0.84, -2.72], "O171": [1.51, 2.51, -0.82], "Hf144": [-1.53, -0.47, -2.99], "In7": [-3.22, -1.25, 0.34], "O111": [-3.19, -0.93, -1.72], "P14": [1.51, 3.0, 2.32]}, "end, those over 0.1 Å from the start": {"H223": [0.56, -0.06, 0.9], "F222": [-0.86, -0.83, -1.08], "In6": [0.2, 1.7, 0.73], "P15": [-1.57, -0.06, 1.94], "O164": [0.2, 0.85, -2.77], "O171": [1.49, 2.47, -0.82], "O103": [-1.12, 2.82, -0.47], "Hf144": [-1.54, -0.47, -2.99], "In7": [-3.18, -1.24, 0.3], "In24": [-0.03, -1.61, 3.3], "O111": [-3.22, -0.94, -1.75]}}, "run_times": ["r²SCAN relaxation in our DFT code (221 atoms): 172 s on 16 vCPUs (AMD EPYC).", "r²SCAN single point with a search for lower states in our DFT code, 6 runs (220 to 222 atoms): 173 to 496 s each on 32 vCPUs (AMD EPYC, Intel Xeon).", "sketches of the reaction's routes from a model of springs: 4 s on 2 vCPUs (AMD EPYC).", "searches for saddles and their ends with a learned potential, and not DFT (222 atoms): 35 s on one shared H100.", "r²SCAN single point in our DFT code, 2 runs (222 atoms): 146 to 247 s each on 16 vCPUs (AMD EPYC 9R45, Intel Xeon 6975P-C).", "r²SCAN relaxation of a reaction's end in our DFT code, 6 runs (220 to 222 atoms): 232 to 2,103 s each on 16 vCPUs (AMD EPYC, AMD EPYC 9755, Intel Xeon).", "r²SCAN elastic band in our DFT code (222 atoms): 2,100 s on 32 vCPUs (AMD EPYC).", "HSE06 relaxation in our DFT code (221 atoms): 416 s on 32 vCPUs (AMD EPYC).", "HSE06 single point with a search for lower states in our DFT code (221 atoms): 71 s on one H200.", "HSE06 relaxation of a reaction's end in our DFT code, 2 runs (222 atoms): 742 to 1,330 s each on 32 vCPUs (AMD EPYC).", "HSE06 elastic band in our DFT code (222 atoms): 496 s on one H100.", "HSE06 single point with a search for lower states in our DFT code, 5 runs (220 to 222 atoms): 63 to 83 s each on one H100.", "HSE06 relaxation of a reaction's end in our DFT code (220 atoms): 42 s on one H200.", "HSE06 relaxation of a reaction's end in our DFT code (221 atoms): 23 s on one H100.", "HISS single point with a search for lower states in our DFT code, 5 runs (220 to 222 atoms): 77 to 107 s each on one H100.", "HISS single point with a search for lower states in our DFT code (221 atoms): 102 s on one H200.", "RPBE single point with a search for lower states in our DFT code, 6 runs (220 to 222 atoms): 85 to 465 s each on 32 vCPUs (AMD EPYC, Intel Xeon).", "r²SCAN+rVV10 single point with a search for lower states in our DFT code, 6 runs (220 to 222 atoms): 125 to 612 s each on 32 vCPUs (AMD EPYC, Intel Xeon).", "LC-ωPBE single point with a search for lower states in our DFT code, 6 runs (220 to 222 atoms): 157 to 243 s each on one H100.", "r²SCAN displacements of hydrogen in our DFT code, 3 runs (222 atoms): 609 to 1,059 s each on 16 vCPUs (AMD EPYC, Intel Xeon)."]}